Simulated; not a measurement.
{"formula": "CrTi3S6", "space_group": "R-3", "property": "altermagnetism and spin splitting", "method": {"name": "r²SCAN", "program": "dft", "known_error": "Its classing of a given order agreed with a second analysis for all 137 antiferromagnets in our tests, so it is as sure as the calculated order and structure."}, "notes": ["The remaining notes are on the crystal's structure and ground state.", "Without a U, r²SCAN can turn an insulating sulfide or selenide with moments into a metal, as r²SCAN did GaV₄S₈ in our tests, though most such metals had no gap in HSE06 either.", "r²SCAN can give a metal moments that are too large, or that the real one lacks, and can choose the wrong order."], "values": {"is_altermagnet": false, "largest_spin_moment_within_a_sphere_μB": 3.04}, "structure": {"cell": {"a": 5.916, "c": 17.529}, "sites": [["Cr", "3a", 0, 0, 0], ["Ti", "3b", 0, 0, 0.5], ["Ti", "6c", 0, 0, 0.172], ["S", "18f", 0.0029, 0.34, 0.751]], "relaxed_in": "r²SCAN", "starting_structure": "a calculated one from the Alexandria database"}, "ground_state": {"method": "r²SCAN", "program": "dft", "energy_above_hull_meV_per_atom": 2, "magnetic_order": "antiferromagnetic"}, "notes_on_the_results": {"notes": ["In the calculated order, spins are parallel out to 5.92 Å, and opposed in all of the Cr–Cr pairs at 6.77 Å and in all at 8.99 Å. The real crystal's pattern can be another.", "It isn't an altermagnet, since a translation takes one spin's atoms to the other's, which makes the two spins' bands the same at every k-point. None of the orders that were searched is one."]}}